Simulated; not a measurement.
{"formula": "MnNiPd14", "space_group": "P4/mmm", "property": "magnetocrystalline anisotropy and orbital moments", "method": {"name": "r²SCAN with spin–orbit coupling, in the projected form, by second variation, summed by tetrahedra", "program": "dft", "known_error": "On 20 ferromagnetic metals in our tests, given their measured structures and orders, it had the measured easy direction for 16 and the anisotropy constant within a factor of two for 10, but another order can reverse its sign. r²SCAN has no unique form for spins that can tilt. On 60 random magnets with small cells, in the DFT code but with smearing, older PAW data and coarser k-meshes, the spin–orbit part in its multicollinear form, which we trust less, differed from the projected form's by a median of 21%, and had the other sign for 6. In the projected form, second variation came within 10% of self-consistent runs for 56 of the 58 of those that had both."}, "notes": ["The anisotropy is for 0 K, and includes the dipolar energy. We haven't tested the orbital moments against measurements.", "An element's sites are numbered as they come in the structure.", "The remaining notes are on the crystal's structure and ground state.", "r²SCAN can give a metal moments that are too large, or that the real one lacks, and can choose the wrong order."], "structure": {"cell": {"a": 5.486, "c": 7.812}, "sites": [["Mn", "1a", 0, 0, 0], ["Ni", "1c", 0.5, 0.5, 0], ["Pd", "1b", 0, 0, 0.5], ["Pd", "1d", 0.5, 0.5, 0.5], ["Pd", "2e", 0, 0.5, 0.5], ["Pd", "2f", 0, 0.5, 0], ["Pd", "8r", 0.2514, 0.2514, 0.2437]], "relaxed_in": "r²SCAN", "starting_structure": "a calculated one from the Alexandria database"}, "values": {"anisotropy_constant_MJ_per_m3": -0.58, "anisotropy_energy_meV_per_magnetic_atom": -0.42, "easy_plane_at_right_angles_to": "c", "direction_is_clear_of_the_k_point_error": true, "field_that_turns_it_out_of_the_plane_T": 2.9, "spin_magnetisation_T": 0.49, "orbital_moments_μB": {"spins along c": {"Mn": 0.014, "Ni": 0.109, "Pd1": 0.044, "Pd2": 0.023, "Pd3": 0.039, "Pd4": 0.029, "Pd5": 0.041}, "spins along a": {"Mn": 0.016, "Ni": 0.096, "Pd1": 0.043, "Pd2": 0.02, "Pd3": 0.041, "Pd4": 0.036, "Pd5": 0.039}}}, "ground_state": {"method": "r²SCAN", "program": "dft", "energy_above_hull_meV_per_atom": 12, "magnetic_order": "ferromagnetic"}, "notes_on_the_results": {"notes": ["Spin–orbit coupling is added to the collinear state by second variation. In r²SCAN the spin moments within atomic spheres are Mn 4.15, Ni 1.19, Pd1 0.31, Pd2 0.13, Pd3 0.35, Pd4 0.39, Pd5 0.36 μB. The magnetic atoms are taken to be those of Mn and Ni.", "The spins lie in the plane at right angles to c. Along c they cost 0.42 meV per magnetic atom more, so K = −0.58 MJ/m³, to within about 0.05 from the k-points and how they are summed.", "In meV per magnetic atom, the energy along a less that along c is made of −0.349 from spin–orbit coupling in second variation with smearing, −0.056 from removing the smearing and −0.018 from the dipolar fields between the atoms (without a sample's shape). Half the change in each element's spin–orbit energy is Mn −0.021, Ni −0.016, Pd −0.214. That splits what two elements cause together equally between them, and would add up to the first part if second order were exact.", "Orbital moments are means over a site's atoms, projected on orthogonalised (Löwdin) atomic orbitals, in second variation, and positive where parallel to the atom's spin.", "As a magnet it has no easy axis, and so no magnetic hardness.", "The dipolar part is summed over the spin density of the run without spin–orbit coupling. It leaves out each atom's field on itself, taking an atom to be all the points that lie nearest to it.", "In its projected form, r²SCAN sees the spin density only along the direction that is being tested, so a tilt of the spins away from that direction has no exchange field.", "By the DFT code's own check, the state without spin–orbit coupling may be unstable. No lower one was sought, and it could have another anisotropy.", "The finest k-mesh has 6,615 points. The directions' energies are summed on it by tetrahedra, which have no smearing but converge more slowly with the k-mesh. The density, the spin and orbital moments and the elements' shares have a Gaussian smearing of 0.1 eV. The PAW data and the cutoff, of 528 eV, are the defaults of the DFT code."]}, "run_times": {"this_property": ["r²SCAN single point (16 atoms, 245 k-points, spin-polarised): 30 s on 8 vCPUs (Intel Xeon).", "NumPy and SciPy, dipolar sum over the spin density: 6 s on 8 vCPUs (Intel Xeon).", "r²SCAN single point with force-theorem magnetic anisotropy, continued from the converged state, 2 runs (16 atoms, 245 k-points, spin-polarised): 4.7 min (1,960-point k-mesh for the non-self-consistent bands) and 11 min (6,615-point k-mesh for the non-self-consistent bands) on 8 vCPUs (Intel Xeon).", "Together these used 2.2 vCPU-hours."]}}